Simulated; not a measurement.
{"formula": "Y3MnAu5", "space_group": "R-3", "property": "altermagnetism and spin splitting", "method": {"name": "r²SCAN", "program": "dft", "known_error": "Its classing of a given order agreed with a second analysis for all 137 antiferromagnets in our tests, so it is as sure as the calculated order and structure."}, "notes": ["These values belong to the calculated collinear order, which may well not be the real one, and another order would have others.", "The values leave out spin–orbit coupling.", "The remaining notes are on the crystal's structure and ground state.", "r²SCAN can give a metal moments that are too large, or that the real one lacks, and can choose the wrong order."], "caution": "The crystal's structure or ground state is in some doubt; see the notes after the results.", "structure": {"cell": {"a": 8.513, "c": 18.156}, "sites": [["Y", "18f", 0.0104, 0.289, 0.0987], ["Mn", "6c", 0, 0, 0.3462], ["Au", "3a", 0, 0, 0], ["Au", "3b", 0, 0, 0.5], ["Au", "6c", 0, 0, 0.1992], ["Au", "18f", 0.004, 0.3863, 0.9367]], "relaxed_in": "r²SCAN", "starting_structure": "a measured one from the Crystallography Open Database"}, "values": {"is_altermagnet": false, "largest_spin_moment_within_a_sphere_μB": 4.21}, "ground_state": {"method": "r²SCAN", "program": "dft", "energy_above_hull_meV_per_atom": 16, "magnetic_order": "antiferromagnetic", "kind_of_order_is_decided_in_this_method": false}, "notes_on_the_results": {"notes": ["In the calculated order, spins are parallel out to 4.94 Å, and opposed in all of the Mn–Mn pairs at 5.59 Å and in all at 7.80 Å. The real crystal's pattern can be another.", "It isn't an altermagnet, since a translation takes one spin's atoms to the other's, which makes the two spins' bands the same at every k-point. None of the orders that were searched is one.", "The remaining notes are on the crystal's structure and ground state.", "The magnetic order is undecided, since the lowest states are too close to rank with confidence."]}}